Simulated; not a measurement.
{"material": "Si₀.₃₁₂₅Ge₀.₆₈₇₅/Si₀.₈₇₅Sn₀.₁₂₅ on Ge(001)", "family": "junctions of silicon, germanium and tin", "design": {"substrate": "Ge", "face": "001", "first": "Si0.3125Ge0.6875", "second": "Si0.875Sn0.125"}, "junction": "Si₀.₃₁₂₅Ge₀.₆₈₇₅/Si₀.₈₇₅Sn₀.₁₂₅ on Ge(001)", "substrate": "Ge", "face": "001", "method": "VASP 6.6.1, with our DFT code for larger cells. Each layer is strained to the substrate's lattice and relaxed in r²SCAN+rVV10. Its band edges are HSE06's, plus the shift that spin–orbit coupling gives the valence edge in r²SCAN. A superlattice of the two, relaxed in r²SCAN, lines them up. An alloy's conduction edge is the centre of its lowest unfolded valley. An alloy's valence edge comes from the centre of its cell's three top levels, split again by the standard three-band formula, with its parents' calculated splitting under this strain and the cell's own strength of spin–orbit coupling. For both layers, our DFT code then relaxed the small cell and several random ones of 256 atoms in r²SCAN+rVV10, under the same strain, and calculated their levels in HSE06. The random cells' mean edges take the place of the small cell's. They are lined up with that cell by the mean potential at their atoms. The two programs' energies are matched at the small cell's highest filled and lowest empty levels, and our DFT code's unfolded weights are scaled to match VASP's in the small cell. The superlattice, the spin–orbit shift and the structures that are shown are the small cell's. In each random cell, the top levels that the strain leaves within 0.1 eV of the highest are averaged and split again, and a valley's centre leaves out levels over 1 eV above its median.", "check_against_measurements": {"summary": "Against 19 measured junctions on (001), the barrier for holes missed by 0.10 eV on average, which passed narrowly. Most were measured by only one laboratory each, 17 have pure silicon as one side, and only three differ in tin, by up to 10%. The four barriers for electrons all join silicon to alloys with at most 35% germanium, so those in germanium-rich or tin alloys are unchecked, as are junctions of germanium with its tin alloys, the (110) face and the gaps.", "properties": {"barrier for holes": {"bar": "met", "least_change_taken_as_resolved": "0.2 eV"}, "barrier for electrons": {"bar": "missed, with only four measured junctions against the six needed, though those were 0.05 eV off on average", "least_change_taken_as_resolved": "0.2 eV"}}}, "limits": "The atoms are at rest and the interfaces abrupt. Each layer is taken as coherent and uniform, whether or not it could be grown so. This method's gaps are mostly too small, by up to about 0.3 eV in cubic III–V compounds, 0.5 in cubic II–VI ones and 0.9 in ZnO, so it can close a narrow gap that is really open. The random cells' standard errors are only from the scatter between them, and their edges aren't known to have converged with their size. A widely spread valley's centre is only a rough stand-in for a band edge, since real states lie below it. It depends a little on how the two programs' energies are matched, and on how far up its levels are counted. Alloys of very unlike anions can have partly localised states above their valence edge. The check against measurements was made without the larger cells, so it doesn't test that step.", "definition": "A barrier is the step in energy that a carrier meets in passing from the first layer into the second, as the mean of the superlattice's two interfaces. For electrons it is the second layer's conduction edge less the first's, and for holes the first layer's valence edge less the second's.", "barriers_eV": {"HSE06": {"electrons": -0.318, "holes": 0.27}, "HSE06 with spin–orbit coupling": {"electrons": -0.318, "holes": 0.281}}, "alignment_as_calculated": "of type II, with electrons in the second layer and holes in the first, whose edges lie 0.45 eV apart", "first_layer": {"material": "Si0.3125Ge0.6875", "cell": "one special quasirandom structure of 32 atoms, and 4 random cells of 256 for its edges", "unstrained_a_by_Vegards_law_A": 5.582, "mean_strain_in_plane_percent": 1.22, "strain_along_growth_axis_percent": -1.11, "mean_tensile_stress_in_plane_GPa": 2.0, "mean_bond_lengths_A": {"Ge–Ge": 2.453, "Si–Ge": 2.413, "Si–Si": 2.375}, "band_gap_eV": {"HSE06": 0.808, "HSE06 with spin–orbit coupling": 0.77}, "standard_errors_of_the_random_cells_mean_eV": {"valence_edge": 0.001, "conduction_edge": 0.001, "gap": 0.001}, "HSE06_valleys_above_conduction_edge_eV": {"Δ": [0.2, 0.2, 0.0], "X": [0.35, 0.35, 0.17], "L": [0.21, 0.21, 0.21, 0.21], "Γ": [0.79]}, "splitting_of_top_two_valence_bands_from_its_parents_under_this_strain_eV": 0.125, "small_cells_own_highest_level_above_the_valence_edge_eV": -0.004, "structure_before_relaxing": {"cell_A": [[7.99, 0.0, 0.0], [0.0, 7.99, 0.0], [0.0, 0.0, 11.038]], "symbols": ["Si", "Si", "Ge", "Ge", "Si", "Ge", "Si", "Si", "Si", "Ge", "Ge", "Ge", "Ge", "Ge", "Si", "Ge", "Ge", "Ge", "Ge", "Si", "Ge", "Ge", "Ge", "Ge", "Ge", "Ge", "Ge", "Ge", "Ge", "Ge", "Si", "Si"], "positions_A": [[0.0, 0.0, 0.69], [1.998, 0.0, 2.07], [1.998, 1.998, 3.449], [0.0, 1.998, 4.829], [0.0, 0.0, 6.209], [1.998, 0.0, 7.588], [1.998, 1.998, 8.968], [0.0, 1.998, 10.348], [0.0, 3.995, 0.69], [1.998, 3.995, 2.07], [1.998, 5.993, 3.449], [0.0, 5.993, 4.829], [0.0, 3.995, 6.209], [1.998, 3.995, 7.588], [1.998, 5.993, 8.968], [0.0, 5.993, 10.348], [3.995, 0.0, 0.69], [5.993, 0.0, 2.07], [5.993, 1.998, 3.449], [3.995, 1.998, 4.829], [3.995, 0.0, 6.209], [5.993, 0.0, 7.588], [5.993, 1.998, 8.968], [3.995, 1.998, 10.348], [3.995, 3.995, 0.69], [5.993, 3.995, 2.07], [5.993, 5.993, 3.449], [3.995, 5.993, 4.829], [3.995, 3.995, 6.209], [5.993, 3.995, 7.588], [5.993, 5.993, 8.968], [3.995, 5.993, 10.348]]}, "structure_after_relaxing": {"cell_A": [[7.99, 0.0, 0.0], [0.0, 7.99, 0.0], [0.0, 0.0, 11.04]], "symbols": ["Si", "Si", "Ge", "Ge", "Si", "Ge", "Si", "Si", "Si", "Ge", "Ge", "Ge", "Ge", "Ge", "Si", "Ge", "Ge", "Ge", "Ge", "Si", "Ge", "Ge", "Ge", "Ge", "Ge", "Ge", "Ge", "Ge", "Ge", "Ge", "Si", "Si"], "positions_A": [[0.03, 0.026, 0.678], [1.975, 0.001, 2.035], [2.017, 1.966, 3.438], [0.004, 1.967, 4.86], [0.004, -0.007, 6.237], [1.97, 0.003, 7.625], [1.962, 1.994, 8.997], [0.031, 1.994, 10.377], [0.006, 3.969, 0.658], [1.97, 3.994, 2.042], [1.981, 6.024, 3.413], [0.009, 6.025, 4.854], [0.008, 4.004, 6.231], [1.997, 3.992, 7.648], [2.016, 5.997, 8.991], [0.005, 5.995, 10.357], [3.965, -0.031, 0.671], [6.017, 0.006, 2.03], [5.973, 1.992, 3.462], [3.99, 1.992, 4.825], [3.99, 0.027, 6.212], [6.018, -0.024, 7.603], [6.03, 1.989, 9.003], [3.965, 1.989, 10.327], [3.991, 4.025, 0.649], [6.021, 3.989, 2.036], [6.01, 5.997, 3.436], [3.987, 5.998, 4.815], [3.984, 3.968, 6.204], [5.99, 4.019, 7.623], [5.975, 6.001, 8.997], [3.991, 6.001, 10.307]]}}, "second_layer": {"material": "Si0.875Sn0.125", "cell": "one special quasirandom structure of 32 atoms, and 4 random cells of 256 for its edges", "unstrained_a_by_Vegards_law_A": 5.569, "mean_strain_in_plane_percent": 1.45, "strain_along_growth_axis_percent": -1.25, "mean_tensile_stress_in_plane_GPa": 2.4, "mean_bond_lengths_A": {"Si–Si": 2.387, "Si–Sn": 2.549, "Sn–Sn": 2.704}, "band_gap_eV": {"HSE06": 0.76, "HSE06 with spin–orbit coupling": 0.733}, "standard_errors_of_the_random_cells_mean_eV": {"valence_edge": 0.008, "conduction_edge": 0.003, "gap": 0.007}, "HSE06_valleys_above_conduction_edge_eV": {"Δ": [0.23, 0.23, 0.0], "X": [0.34, 0.34, 0.15], "L": [0.81, 0.81, 0.81, 0.81], "Γ": [1.9]}, "splitting_of_top_two_valence_bands_from_its_parents_under_this_strain_eV": 0.15, "small_cells_own_highest_level_above_the_valence_edge_eV": 0.033, "structure_before_relaxing": {"cell_A": [[7.99, 0.0, 0.0], [0.0, 7.99, 0.0], [0.0, 0.0, 10.988]], "symbols": ["Si", "Si", "Si", "Si", "Si", "Si", "Si", "Si", "Si", "Si", "Si", "Si", "Si", "Si", "Si", "Si", "Si", "Si", "Si", "Sn", "Si", "Sn", "Si", "Sn", "Si", "Si", "Si", "Si", "Si", "Si", "Sn", "Si"], "positions_A": [[0.0, 0.0, 0.687], [1.998, 0.0, 2.06], [1.998, 1.998, 3.434], [0.0, 1.998, 4.807], [0.0, 0.0, 6.181], [1.998, 0.0, 7.554], [1.998, 1.998, 8.928], [0.0, 1.998, 10.301], [0.0, 3.995, 0.687], [1.998, 3.995, 2.06], [1.998, 5.993, 3.434], [0.0, 5.993, 4.807], [0.0, 3.995, 6.181], [1.998, 3.995, 7.554], [1.998, 5.993, 8.928], [0.0, 5.993, 10.301], [3.995, 0.0, 0.687], [5.993, 0.0, 2.06], [5.993, 1.998, 3.434], [3.995, 1.998, 4.807], [3.995, 0.0, 6.181], [5.993, 0.0, 7.554], [5.993, 1.998, 8.928], [3.995, 1.998, 10.301], [3.995, 3.995, 0.687], [5.993, 3.995, 2.06], [5.993, 5.993, 3.434], [3.995, 5.993, 4.807], [3.995, 3.995, 6.181], [5.993, 3.995, 7.554], [5.993, 5.993, 8.928], [3.995, 5.993, 10.301]]}, "structure_after_relaxing": {"cell_A": [[7.99, 0.0, 0.0], [0.0, 7.99, 0.0], [0.0, 0.0, 10.999]], "symbols": ["Si", "Si", "Si", "Si", "Si", "Si", "Si", "Si", "Si", "Si", "Si", "Si", "Si", "Si", "Si", "Si", "Si", "Si", "Si", "Sn", "Si", "Sn", "Si", "Sn", "Si", "Si", "Si", "Si", "Si", "Si", "Sn", "Si"], "positions_A": [[0.022, -0.0, 0.688], [1.962, -0.016, 2.089], [1.883, 2.011, 3.317], [0.04, 2.011, 4.75], [0.131, -0.009, 6.032], [1.947, -0.039, 7.556], [1.886, 1.997, 8.835], [0.029, 2.025, 10.323], [0.043, 4.007, 0.712], [1.963, 4.008, 2.09], [1.976, 5.968, 3.437], [0.022, 5.975, 4.778], [0.025, 4.002, 6.128], [1.963, 4.027, 7.563], [1.967, 5.988, 8.972], [0.131, 5.984, 10.435], [3.975, -0.088, 0.812], [6.03, -0.037, 2.063], [6.11, 1.994, 3.343], [3.962, 2.007, 4.761], [3.849, -0.114, 6.164], [6.025, 0.069, 7.463], [6.119, 2.125, 8.925], [3.981, 2.018, 10.327], [3.96, 4.089, 0.838], [6.032, 4.03, 2.067], [6.016, 5.992, 3.465], [3.972, 5.964, 4.793], [3.98, 4.085, 6.258], [6.036, 3.941, 7.464], [5.998, 5.89, 9.078], [3.849, 5.981, 10.45]]}}, "superlattice_before_relaxing": {"cell_A": [[7.99, 0.0, 0.0], [0.0, 7.99, 0.0], [0.0, 0.0, 33.058]], "symbols": ["Si", "Si", "Ge", "Ge", "Si", "Ge", "Si", "Si", "Si", "Ge", "Ge", "Ge", "Ge", "Ge", "Si", "Ge", "Ge", "Ge", "Ge", "Si", "Ge", "Ge", "Ge", "Ge", "Ge", "Ge", "Ge", "Ge", "Ge", "Ge", "Si", "Si", "Si", "Si", "Ge", "Ge", "Si", "Ge", "Ge", "Ge", "Ge", "Ge", "Ge", "Si", "Ge", "Ge", "Ge", "Ge", "Si", "Si", "Si", "Si", "Si", "Si", "Si", "Si", "Si", "Si", "Si", "Si", "Si", "Si", "Si", "Si", "Si", "Si", "Si", "Sn", "Si", "Sn", "Si", "Sn", "Si", "Si", "Si", "Si", "Si", "Si", "Sn", "Si", "Si", "Si", "Si", "Si", "Si", "Si", "Si", "Si", "Si", "Si", "Si", "Sn", "Si", "Si", "Si", "Si"], "positions_A": [[0.03, 0.026, 0.678], [1.975, 0.001, 2.035], [2.017, 1.966, 3.438], [0.004, 1.967, 4.86], [0.004, 7.984, 6.237], [1.97, 0.003, 7.625], [1.962, 1.994, 8.997], [0.031, 1.994, 10.377], [0.006, 3.969, 0.658], [1.97, 3.994, 2.042], [1.981, 6.024, 3.413], [0.009, 6.025, 4.854], [0.008, 4.004, 6.231], [1.997, 3.992, 7.648], [2.016, 5.997, 8.991], [0.005, 5.995, 10.357], [3.965, 7.96, 0.671], [6.017, 0.006, 2.03], [5.973, 1.992, 3.462], [3.99, 1.992, 4.825], [3.99, 0.027, 6.212], [6.018, 7.966, 7.603], [6.03, 1.989, 9.003], [3.965, 1.989, 10.327], [3.991, 4.025, 0.649], [6.021, 3.989, 2.036], [6.01, 5.997, 3.436], [3.987, 5.998, 4.815], [3.984, 3.968, 6.204], [5.99, 4.019, 7.623], [5.975, 6.001, 8.997], [3.991, 6.001, 10.307], [0.03, 0.026, 11.718], [1.975, 0.001, 13.075], [2.017, 1.966, 14.478], [0.004, 1.967, 15.9], [0.006, 3.969, 11.698], [1.97, 3.994, 13.082], [1.981, 6.024, 14.453], [0.009, 6.025, 15.894], [3.965, 7.96, 11.711], [6.017, 0.006, 13.07], [5.973, 1.992, 14.502], [3.99, 1.992, 15.865], [3.991, 4.025, 11.689], [6.021, 3.989, 13.076], [6.01, 5.997, 14.476], [3.987, 5.998, 15.855], [0.022, 7.99, 17.248], [1.962, 7.974, 18.649], [1.883, 2.011, 19.877], [0.04, 2.011, 21.31], [0.131, 7.981, 22.593], [1.947, 7.951, 24.116], [1.886, 1.997, 25.395], [0.029, 2.025, 26.883], [0.043, 4.007, 17.272], [1.963, 4.008, 18.65], [1.976, 5.968, 19.998], [0.022, 5.975, 21.338], [0.025, 4.002, 22.688], [1.963, 4.027, 24.123], [1.967, 5.988, 25.532], [0.131, 5.984, 26.996], [3.975, 7.902, 17.372], [6.03, 7.953, 18.623], [6.11, 1.994, 19.903], [3.962, 2.007, 21.321], [3.849, 7.876, 22.725], [6.025, 0.069, 24.023], [6.119, 2.125, 25.485], [3.981, 2.018, 26.887], [3.96, 4.089, 17.398], [6.032, 4.03, 18.627], [6.016, 5.992, 20.025], [3.972, 5.964, 21.354], [3.98, 4.085, 22.818], [6.036, 3.941, 24.024], [5.998, 5.89, 25.638], [3.849, 5.981, 27.01], [0.022, 7.99, 28.247], [1.962, 7.974, 29.647], [1.883, 2.011, 30.875], [0.04, 2.011, 32.309], [0.043, 4.007, 28.271], [1.963, 4.008, 29.648], [1.976, 5.968, 30.996], [0.022, 5.975, 32.337], [3.975, 7.902, 28.371], [6.03, 7.953, 29.622], [6.11, 1.994, 30.902], [3.962, 2.007, 32.32], [3.96, 4.089, 28.397], [6.032, 4.03, 29.626], [6.016, 5.992, 31.023], [3.972, 5.964, 32.352]]}, "superlattice_after_relaxing": {"cell_A": [[7.99, 0.0, 0.0], [0.0, 7.99, 0.0], [0.0, 0.0, 33.058]], "symbols": ["Si", "Si", "Ge", "Ge", "Si", "Ge", "Si", "Si", "Si", "Ge", "Ge", "Ge", "Ge", "Ge", "Si", "Ge", "Ge", "Ge", "Ge", "Si", "Ge", "Ge", "Ge", "Ge", "Ge", "Ge", "Ge", "Ge", "Ge", "Ge", "Si", "Si", "Si", "Si", "Ge", "Ge", "Si", "Ge", "Ge", "Ge", "Ge", "Ge", "Ge", "Si", "Ge", "Ge", "Ge", "Ge", "Si", "Si", "Si", "Si", "Si", "Si", "Si", "Si", "Si", "Si", "Si", "Si", "Si", "Si", "Si", "Si", "Si", "Si", "Si", "Sn", "Si", "Sn", "Si", "Sn", "Si", "Si", "Si", "Si", "Si", "Si", "Sn", "Si", "Si", "Si", "Si", "Si", "Si", "Si", "Si", "Si", "Si", "Si", "Si", "Sn", "Si", "Si", "Si", "Si"], "positions_A": [[0.012, 0.012, 0.631], [1.955, -0.01, 2.018], [2.014, 1.968, 3.416], [0.005, 1.967, 4.858], [0.006, 7.993, 6.26], [1.972, 0.008, 7.649], [1.963, 1.992, 9.029], [0.035, 1.992, 10.414], [-0.009, 3.991, 0.6], [1.949, 4.009, 2.022], [1.952, 6.026, 3.421], [0.015, 6.026, 4.9], [0.01, 3.993, 6.255], [2.0, 3.986, 7.672], [2.016, 5.996, 9.016], [0.007, 5.993, 10.391], [3.975, 7.873, 0.709], [6.032, -0.017, 2.043], [5.973, 1.996, 3.449], [3.987, 1.994, 4.817], [3.986, 0.03, 6.218], [6.016, 7.969, 7.621], [6.029, 1.987, 9.035], [3.962, 1.985, 10.36], [4.004, 4.121, 0.686], [6.042, 4.018, 2.044], [6.034, 5.999, 3.477], [3.978, 5.998, 4.815], [3.981, 3.966, 6.213], [5.987, 4.014, 7.646], [5.975, 6.001, 9.022], [3.99, 6.001, 10.337], [0.036, 0.024, 11.761], [1.979, -0.002, 13.132], [2.022, 1.965, 14.542], [-0.001, 1.984, 15.96], [0.009, 3.966, 11.743], [1.98, 3.99, 13.131], [1.993, 6.018, 14.513], [-0.01, 5.996, 15.912], [3.961, 7.959, 11.75], [6.015, 0.007, 13.107], [5.97, 1.987, 14.551], [3.999, 1.984, 15.945], [3.989, 4.021, 11.719], [6.013, 3.98, 13.112], [5.997, 5.994, 14.501], [4.006, 5.997, 15.934], [-0.006, 7.952, 17.303], [1.989, 7.96, 18.605], [1.883, 2.02, 19.812], [0.06, 2.014, 21.285], [0.142, 7.97, 22.551], [1.947, 7.947, 24.092], [1.885, 1.999, 25.366], [0.034, 2.032, 26.855], [-0.009, 4.021, 17.273], [1.988, 4.013, 18.551], [2.015, 5.953, 19.945], [0.03, 5.966, 21.272], [0.034, 4.008, 22.655], [1.963, 4.031, 24.101], [1.969, 5.988, 25.509], [0.139, 5.984, 26.974], [4.006, 8.01, 17.305], [6.008, 7.972, 18.639], [6.113, 1.994, 19.921], [3.944, 2.011, 21.297], [3.845, 7.878, 22.701], [6.031, 0.068, 23.992], [6.121, 2.128, 25.46], [3.977, 2.025, 26.867], [4.009, 3.966, 17.276], [6.008, 4.0, 18.623], [5.982, 5.983, 19.997], [3.97, 5.956, 21.346], [3.978, 4.081, 22.803], [6.041, 3.942, 23.997], [5.997, 5.889, 25.621], [3.841, 5.978, 26.998], [0.027, 7.998, 28.209], [1.949, 7.99, 29.63], [1.871, 1.992, 30.919], [-0.017, 1.992, 32.319], [0.055, 4.008, 28.255], [1.95, 4.007, 29.682], [1.955, 6.008, 31.0], [-0.003, 6.006, 32.366], [3.967, 7.906, 28.351], [6.039, 7.957, 29.573], [6.118, 1.995, 30.841], [4.012, 1.994, 32.289], [3.944, 4.091, 28.398], [6.04, 4.039, 29.591], [6.034, 6.006, 30.98], [3.996, 6.006, 32.276]]}, "run_times": ["r²SCAN+rVV10 relaxation of the 32-atom cell in our DFT code, 2 runs (32 atoms): 12 to 43 s each on 16 vCPUs (Intel Xeon).", "HSE06 levels of the 32-atom cell in our DFT code, 2 runs (32 atoms): 17 to 34 s each on 16 vCPUs (AMD EPYC, Intel Xeon).", "r²SCAN+rVV10 relaxation of a random cell of 256 atoms in our DFT code, 8 runs (256 atoms): 85 to 404 s each on 32 vCPUs (AMD EPYC, Intel Xeon).", "HSE06 levels of a random cell of 256 atoms in our DFT code, 5 runs (256 atoms): 18 to 25 s each on one H100.", "HSE06 levels of a random cell of 256 atoms in our DFT code, 3 runs (256 atoms): 14 to 17 s each on one H200."]}